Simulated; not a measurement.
{"formula": "ScCu3Ga2", "space_group": "P6_3/mmc", "property": "Bader charges", "method": {"name": "r²SCAN, with Bader's analysis of the density", "program": "our DFT code", "known_error": "In our tests on over 100 crystals, our DFT code's and VASP's mean charges of an element differed by 0.01 e in the median, and by about 0.3 e at most, in perchlorates, where our DFT code's match a calculation with all the electrons."}, "notes": ["Sites are numbered by element in the order of the structure's list, and are given only where an element's atoms differ by 0.05 e or more.", "A Bader charge is not an oxidation state: in a salt it's usually smaller, and in an alloy it also counts how the atoms share the space.", "Our own script averages the atoms' charges, and gives any maximum of the density on a bond between two like atoms of a non-metal or metalloid to those atoms.", "Electrons between the atoms, as in an electride, count as an atom's unless the density has a maximum there."], "values": {"mean_charges_e": {"Sc": 1.58, "Cu": -0.5, "Ga": -0.04}, "charges_of_unlike_sites_e": {"Cu1": -0.24, "Cu2": -0.63}, "mean_basin_volumes_Å3": {"Sc": 10.9, "Cu": 14.8, "Ga": 15.6}}, "structure": {"cell": {"a": 4.132, "c": 11.703}, "sites": [["Sc", "2b", 0, 0, 0.25], ["Cu", "2a", 0, 0, 0], ["Cu", "4f", "1/3", "2/3", 0.1363], ["Ga", "4f", "1/3", "2/3", 0.587]], "relaxed_in": "r²SCAN", "starting_structure": "a calculated one from the Alexandria database"}, "ground_state": {"method": "r²SCAN", "program": "our DFT code", "energy_above_hull_meV_per_atom": 35, "magnetic_order": "none"}, "run_times": {"this_property": ["Our DFT code, r²SCAN single point with Bader charges (12 atoms, 720 k-points): 45 s on 4 vCPUs (AMD EPYC)."]}}